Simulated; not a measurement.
{"formula": "C8HCsN4O2", "space_group": "P-1", "property": "electric field gradients and quadrupole couplings", "method": {"name": "r²SCAN+rVV10", "program": "dft", "known_error": "In our tests on 74 crystals, 83 quadrupole couplings of various elements lay typically 10% from the measured ones, and within 25% four times in five, though small ones can be far off."}, "notes": ["The gradients are for atoms at rest. Vzz is the tensor's principal value of largest size. A coupling is the size of eQVzz/h, for the isotope's tabulated quadrupole moment Q (Stone, IAEA, INDC(NDS)-0833, 2021). A site's number counts its element's sites in the structure's order.", "Our tests had no ²H, and no ¹⁴N in a molecule. Where water or a CH₃, NH₃ or NH₄ group turns, a measured coupling is an average, and can be far smaller.", "The remaining notes are on the crystal's structure and ground state.", "The gap in r²SCAN+rVV10 is typically 20 to 30% too narrow, by our tests."], "caution": "Some of these results are doubtful; see the notes after them.", "structure": {"cell": {"a": 5.764, "b": 9.14, "c": 9.447, "alpha": 111.22, "beta": 89.5, "gamma": 101.67}, "sites": [["Cs", "2i", 0.1181, 0.2827, 0.0066], ["C", "2i", 0.2065, 0.3638, 0.456], ["C", "2i", 0.2571, 0.9293, 0.5864], ["C", "2i", 0.2931, 0.7377, 0.3568], ["C", "2i", 0.3514, 0.4683, 0.719], ["C", "2i", 0.3652, 0.3637, 0.5685], ["C", "2i", 0.4191, 0.0887, 0.2519], ["C", "2i", 0.446, 0.8552, 0.6095], ["C", "2i", 0.4753, 0.7378, 0.4712], ["O", "2i", 0.1843, 0.0422, 0.678], ["O", "2i", 0.2601, 0.6543, 0.2225], ["N", "2i", 0.0792, 0.3617, 0.3605], ["N", "2i", 0.171, 0.8529, 0.435], ["N", "2i", 0.3044, 0.0368, 0.1374], ["N", "2i", 0.3302, 0.5544, 0.8413], ["H", "2i", 0.0409, 0.8867, 0.3871]], "relaxed_in": "r²SCAN+rVV10", "starting_structure": "a measured one from the Crystallography Open Database"}, "values": {"sites": {"Cs": {"Vzz_1e21_V_per_m2": -3.08, "asymmetry": 0.34, "isotope": "133Cs", "quadrupole_coupling_size_MHz": 0.255, "highest_NQR_line_MHz": 0.054}, "C1": {"Vzz_1e21_V_per_m2": -3.32, "asymmetry": 0.02}, "C2": {"Vzz_1e21_V_per_m2": 3.22, "asymmetry": 0.72}, "C3": {"Vzz_1e21_V_per_m2": 3.39, "asymmetry": 0.49}, "C4": {"Vzz_1e21_V_per_m2": -3.38, "asymmetry": 0.03}, "C5": {"Vzz_1e21_V_per_m2": -2.03, "asymmetry": 0.83}, "C6": {"Vzz_1e21_V_per_m2": -3.44, "asymmetry": 0.07}, "C7": {"Vzz_1e21_V_per_m2": 1.47, "asymmetry": 0.85}, "C8": {"Vzz_1e21_V_per_m2": 2.75, "asymmetry": 0.31}, "O1": {"Vzz_1e21_V_per_m2": -14.0, "asymmetry": 0.31, "isotope": "17O", "quadrupole_coupling_size_MHz": 8.66, "highest_NQR_line_MHz": 2.55}, "O2": {"Vzz_1e21_V_per_m2": -15.4, "asymmetry": 0.01, "isotope": "17O", "quadrupole_coupling_size_MHz": 9.55, "highest_NQR_line_MHz": 2.86}, "N1": {"Vzz_1e21_V_per_m2": -7.54, "asymmetry": 0.39, "Vzz_axis": "towards a neighbouring C", "isotope": "14N", "quadrupole_coupling_size_MHz": 3.73, "highest_NQR_line_MHz": 3.15}, "N2": {"Vzz_1e21_V_per_m2": -6.3, "asymmetry": 0.23, "Vzz_axis": "at 88° to the line to its nearest atom, an H", "isotope": "14N", "quadrupole_coupling_size_MHz": 3.11, "highest_NQR_line_MHz": 2.51}, "N3": {"Vzz_1e21_V_per_m2": -7.47, "asymmetry": 0.39, "Vzz_axis": "towards a neighbouring C", "isotope": "14N", "quadrupole_coupling_size_MHz": 3.69, "highest_NQR_line_MHz": 3.12}, "N4": {"Vzz_1e21_V_per_m2": -7.27, "asymmetry": 0.32, "Vzz_axis": "towards a neighbouring C", "isotope": "14N", "quadrupole_coupling_size_MHz": 3.59, "highest_NQR_line_MHz": 2.98}, "H": {"Vzz_1e21_V_per_m2": 2.68, "asymmetry": 0.2, "isotope": "2H", "quadrupole_coupling_size_MHz": 0.185, "highest_NQR_line_MHz": 0.148}}}, "ground_state": {"method": "r²SCAN+rVV10", "program": "dft", "energy_above_hull_meV_per_atom": 283, "magnetic_order": "none"}, "notes_on_the_results": {"notes": ["By Löwdin's projections, N1's p orbital along the axis of Vzz holds 1.46 electrons, and the two across it 1.12 each on average; N3's p orbital along the axis of Vzz holds 1.45 electrons, and the two across it 1.12 each on average; N4's p orbital along the axis of Vzz holds 1.45 electrons, and the two across it 1.12 each on average. These counts move charge from anions to cations, so they compare only between sites with like neighbours, and to about 0.03 electron. In our tests such counts followed large changes of a gradient, but not always those of about 10%.", "Where the asymmetry is near 1, Vzz's sign and axis say little."]}, "run_times": {"this_property": ["r²SCAN+rVV10 single point with electric field gradients (32 atoms, 96 k-points): 19 s on 16 vCPUs (AMD EPYC).", "r²SCAN+rVV10 single point (32 atoms, 96 k-points): 28 s on 16 vCPUs (AMD EPYC).", "Together these used 13 vCPU-minutes."]}}